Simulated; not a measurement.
{"formula": "C8H20Br2CoO6", "space_group": "P-1", "property": "infrared spectrum", "method": {"name": "r²SCAN+rVV10, from the harmonic vibrations at Γ and the Born charges, with those charges from Berry phases, and with the electronic permittivity in HSE06", "program": "dft", "known_error": "In our tests of r²SCAN on 200 measured infrared and Raman lines of 41 crystals, half of the frequencies were within 1.6% and nine in ten within 7%, soft ones worst, but no intensity was compared with a measurement; none of those tests was on a magnet."}, "notes": ["In our tests HSE06's electronic permittivity was 5% below the measured one in MnO, and 7 to 25% below PBEsol+U's in four oxides.", "By symmetry, the optical modes are 54Ag, seen in Raman spectra alone; and 54Au, seen in infrared spectra alone.", "Only a few kinds of bond are examined in naming a mode's motion, so it may also stretch others.", "The lines are at their harmonic, transverse frequencies. Stability away from Γ wasn't calculated. Intensities are areas, averaged over directions and for a mole of the formula as it's written. A relative one has the largest as 100, and is null where symmetry forbids the line. Only the main shares of the kinetic energy are given.", "Harmonic stretches of bonds to H lie several per cent above the real ones.", "The remaining notes are on the crystal's structure and ground state.", "Without a U, the gap in r²SCAN+rVV10 of a compound with moments on an open d shell can be several times too narrow.", "r²SCAN+rVV10 can choose the wrong magnetic order, or give one to a crystal that really has none."], "caution": "Some of these results are doubtful; see the notes after them.", "structure": {"cell": {"a": 5.716, "b": 6.86, "c": 10.062, "alpha": 99.77, "beta": 102.04, "gamma": 111.76}, "sites": [["Co", "1a", 0, 0, 0], ["H", "2i", 0.1609, 0.2516, 0.7913], ["H", "2i", 0.1609, 0.4851, 0.9023], ["H", "2i", 0.2343, 0.6306, 0.3586], ["H", "2i", 0.2665, 0.9549, 0.2347], ["H", "2i", 0.2637, 0.7418, 0.5379], ["H", "2i", 0.3023, 0.1053, 0.6065], ["H", "2i", 0.3024, 0.2507, 0.4748], ["H", "2i", 0.3539, 0.5693, 0.1493], ["H", "2i", 0.4533, 1.0007, 0.1381], ["H", "2i", 0.4921, 0.3969, 0.2153], ["C", "2i", 0.2729, 0.3886, 0.8852], ["C", "2i", 0.332, 0.7779, 0.447], ["C", "2i", 0.3713, 0.1373, 0.5151], ["C", "2i", 0.4645, 0.4722, 0.1297], ["O", "2i", 0.2495, 0.9374, 0.4042], ["O", "2i", 0.2673, 0.9366, 0.1356], ["O", "2i", 0.3109, 0.2977, 0.0028], ["Br", "2i", 0.0981, 0.817, 0.7875]], "relaxed_in": "r²SCAN+rVV10", "starting_structure": "a measured one from the Crystallography Open Database"}, "values": {"infrared_active_lines": 54, "strongest_line_cm-1": 3415, "its_intensity_km_per_mol": 3370, "total_intensity_km_per_mol": 10328, "highest_polar_longitudinal_frequency_cm-1": 3444, "lines": [{"frequency_cm-1": 59, "symmetry": "Ag", "relative_intensity": null, "raman_active": true, "kinetic_energy": "Br 66%, C 15%"}, {"frequency_cm-1": 66, "symmetry": "Ag", "relative_intensity": null, "raman_active": true, "kinetic_energy": "C 49%, O 28%, H 18%", "motion": "turns C₄H₈O₂ groups"}, {"frequency_cm-1": 67, "symmetry": "Au", "relative_intensity": 0, "raman_active": false, "kinetic_energy": "C 46%, O 33%", "motion": "shifts C₄H₈O₂ groups"}, {"frequency_cm-1": 70, "symmetry": "Au", "relative_intensity": 0, "raman_active": false, "kinetic_energy": "C 47%, O 32%", "motion": "shifts C₄H₈O₂ groups"}, {"frequency_cm-1": 77, "symmetry": "Ag", "relative_intensity": null, "raman_active": true, "kinetic_energy": "Br 85%"}, {"frequency_cm-1": 98, "symmetry": "Ag", "relative_intensity": null, "raman_active": true, "kinetic_energy": "O 43%, C 32%, H 17%", "motion": "turns C₄H₈O₂ groups"}, {"frequency_cm-1": 100, "symmetry": "Au", "relative_intensity": 0, "raman_active": false, "kinetic_energy": "Br 52%, O 18%, C 16%"}, {"frequency_cm-1": 104, "symmetry": "Ag", "relative_intensity": null, "raman_active": true, "kinetic_energy": "C 37%, Br 35%, H 17%", "motion": "turns C₄H₈O₂ groups"}, {"frequency_cm-1": 112, "symmetry": "Au", "relative_intensity": 0, "raman_active": false, "kinetic_energy": "Br 32%, C 31%, O 26%"}, {"frequency_cm-1": 115, "symmetry": "Ag", "relative_intensity": null, "raman_active": true, "kinetic_energy": "C 53%, H 22%, Br 17%", "motion": "turns C₄H₈O₂ groups"}, {"frequency_cm-1": 121, "symmetry": "Au", "relative_intensity": 0, "raman_active": false, "kinetic_energy": "C 45%, O 30%", "motion": "shifts C₄H₈O₂ groups"}, {"frequency_cm-1": 128, "symmetry": "Ag", "relative_intensity": null, "raman_active": true, "kinetic_energy": "O 44%, Br 30%, C 16%", "motion": "turns C₄H₈O₂ groups"}, {"frequency_cm-1": 129, "symmetry": "Au", "relative_intensity": 0, "raman_active": false, "kinetic_energy": "Br 36%, C 26%, O 17%"}, {"frequency_cm-1": 132, "symmetry": "Ag", "relative_intensity": null, "raman_active": true, "kinetic_energy": "Br 41%, C 25%, O 23%"}, {"frequency_cm-1": 153, "symmetry": "Au", "relative_intensity": 1, "raman_active": false, "kinetic_energy": "Co 41%, Br 21%, O 17%"}, {"frequency_cm-1": 172, "symmetry": "Ag", "relative_intensity": null, "raman_active": true, "kinetic_energy": "O 80%", "motion": "shifts H₂O groups"}, {"frequency_cm-1": 176, "symmetry": "Au", "relative_intensity": 1, "raman_active": false, "kinetic_energy": "O 70%, Co 15%", "motion": "shifts H₂O groups"}, {"frequency_cm-1": 194, "symmetry": "Au", "relative_intensity": 3, "raman_active": false, "kinetic_energy": "Co 63%, Br 18%"}, {"frequency_cm-1": 196, "symmetry": "Ag", "relative_intensity": null, "raman_active": true, "kinetic_energy": "C 46%, O 37%, H 16%", "motion": "turns C₄H₈O₂ groups"}, {"frequency_cm-1": 229, "symmetry": "Au", "relative_intensity": 2, "raman_active": false, "kinetic_energy": "Co 47%, C 28%, O 17%", "motion": "stretches Co–O"}, {"frequency_cm-1": 246, "symmetry": "Ag", "relative_intensity": null, "raman_active": true, "kinetic_energy": "O 79%", "motion": "shifts H₂O groups"}, {"frequency_cm-1": 246, "symmetry": "Au", "relative_intensity": 0, "raman_active": false, "kinetic_energy": "O 61%, H 18%", "motion": "shifts H₂O groups"}, {"frequency_cm-1": 284, "symmetry": "Au", "relative_intensity": 0, "raman_active": false, "kinetic_energy": "H 53%, C 41%", "motion": "bends C₄H₈O₂ groups"}, {"frequency_cm-1": 297, "symmetry": "Au", "relative_intensity": 0, "raman_active": false, "kinetic_energy": "H 50%, C 39%", "motion": "bends C₄H₈O₂ groups"}, {"frequency_cm-1": 301, "symmetry": "Au", "relative_intensity": 2, "raman_active": false, "kinetic_energy": "O 49%, H 27%, C 23%", "motion": "bends C₄H₈O₂ groups"}, {"frequency_cm-1": 318, "symmetry": "Au", "relative_intensity": 3, "raman_active": false, "kinetic_energy": "O 56%, H 25%, C 17%", "motion": "bends C₄H₈O₂ groups"}, {"frequency_cm-1": 347, "symmetry": "Ag", "relative_intensity": null, "raman_active": true, "kinetic_energy": "O 86%", "motion": "shifts H₂O groups"}, {"frequency_cm-1": 405, "symmetry": "Au", "relative_intensity": 1, "raman_active": false, "kinetic_energy": "O 65%, Co 26%", "motion": "shifts H₂O groups"}, {"frequency_cm-1": 436, "symmetry": "Ag", "relative_intensity": null, "raman_active": true, "kinetic_energy": "O 70%, C 19%", "motion": "bends C₄H₈O₂ groups"}, {"frequency_cm-1": 437, "symmetry": "Ag", "relative_intensity": null, "raman_active": true, "kinetic_energy": "H 50%, C 26%, O 24%", "motion": "bends C₄H₈O₂ groups"}, {"frequency_cm-1": 453, "symmetry": "Ag", "relative_intensity": null, "raman_active": true, "kinetic_energy": "H 44%, C 29%, O 27%", "motion": "bends C₄H₈O₂ groups"}, {"frequency_cm-1": 484, "symmetry": "Ag", "relative_intensity": null, "raman_active": true, "kinetic_energy": "C 56%, H 32%", "motion": "bends C₄H₈O₂ groups"}, {"frequency_cm-1": 490, "symmetry": "Ag", "relative_intensity": null, "raman_active": true, "kinetic_energy": "C 54%, H 29%, O 17%", "motion": "bends C₄H₈O₂ groups"}, {"frequency_cm-1": 498, "symmetry": "Ag", "relative_intensity": null, "raman_active": true, "kinetic_energy": "O 53%, C 35%", "motion": "bends C₄H₈O₂ groups"}, {"frequency_cm-1": 572, "symmetry": "Ag", "relative_intensity": null, "raman_active": true, "kinetic_energy": "H 96%", "motion": "turns H₂O groups"}, {"frequency_cm-1": 576, "symmetry": "Au", "relative_intensity": 4, "raman_active": false, "kinetic_energy": "H 93%", "motion": "turns H₂O groups"}, {"frequency_cm-1": 612, "symmetry": "Au", "relative_intensity": 1, "raman_active": false, "kinetic_energy": "H 58%, O 24%, C 18%", "motion": "bends C₄H₈O₂ groups"}, {"frequency_cm-1": 630, "symmetry": "Au", "relative_intensity": 2, "raman_active": false, "kinetic_energy": "H 61%, O 22%, C 17%", "motion": "bends C₄H₈O₂ groups"}, {"frequency_cm-1": 723, "symmetry": "Ag", "relative_intensity": null, "raman_active": true, "kinetic_energy": "H 94%", "motion": "turns H₂O groups"}, {"frequency_cm-1": 729, "symmetry": "Au", "relative_intensity": 10, "raman_active": false, "kinetic_energy": "H 92%", "motion": "turns H₂O groups"}, {"frequency_cm-1": 816, "symmetry": "Ag", "relative_intensity": null, "raman_active": true, "kinetic_energy": "H 74%, C 17%", "motion": "turns H₂O groups"}, {"frequency_cm-1": 824, "symmetry": "Au", "relative_intensity": 7, "raman_active": false, "kinetic_energy": "H 90%", "motion": "turns H₂O groups"}, {"frequency_cm-1": 833, "symmetry": "Ag", "relative_intensity": null, "raman_active": true, "kinetic_energy": "C 52%, O 27%, H 21%"}, {"frequency_cm-1": 837, "symmetry": "Ag", "relative_intensity": null, "raman_active": true, "kinetic_energy": "C 43%, H 39%, O 18%"}, {"frequency_cm-1": 854, "symmetry": "Ag", "relative_intensity": null, "raman_active": true, "kinetic_energy": "H 54%, C 32%", "motion": "bends C₄H₈O₂ groups"}, {"frequency_cm-1": 860, "symmetry": "Ag", "relative_intensity": null, "raman_active": true, "kinetic_energy": "H 55%, C 31%", "motion": "bends C₄H₈O₂ groups"}, {"frequency_cm-1": 864, "symmetry": "Au", "relative_intensity": 7, "raman_active": false, "kinetic_energy": "C 38%, O 36%, H 26%", "motion": "stretches C–O symmetrically"}, {"frequency_cm-1": 869, "symmetry": "Au", "relative_intensity": 7, "raman_active": false, "kinetic_energy": "C 40%, O 37%, H 23%", "motion": "stretches C–O symmetrically"}, {"frequency_cm-1": 894, "symmetry": "Au", "relative_intensity": 3, "raman_active": false, "kinetic_energy": "C 44%, H 38%, O 18%"}, {"frequency_cm-1": 915, "symmetry": "Au", "relative_intensity": 2, "raman_active": false, "kinetic_energy": "C 43%, H 34%, O 22%"}, {"frequency_cm-1": 1012, "symmetry": "Ag", "relative_intensity": null, "raman_active": true, "kinetic_energy": "C 57%, H 37%"}, {"frequency_cm-1": 1029, "symmetry": "Ag", "relative_intensity": null, "raman_active": true, "kinetic_energy": "C 53%, H 40%"}, {"frequency_cm-1": 1053, "symmetry": "Au", "relative_intensity": 0, "raman_active": false, "kinetic_energy": "C 54%, H 39%", "motion": "bends C₄H₈O₂ groups"}, {"frequency_cm-1": 1059, "symmetry": "Au", "relative_intensity": 2, "raman_active": false, "kinetic_energy": "C 50%, H 39%", "motion": "bends C₄H₈O₂ groups"}, {"frequency_cm-1": 1075, "symmetry": "Ag", "relative_intensity": null, "raman_active": true, "kinetic_energy": "C 52%, O 36%", "motion": "stretches C–O antisymmetrically"}, {"frequency_cm-1": 1080, "symmetry": "Au", "relative_intensity": 7, "raman_active": false, "kinetic_energy": "C 52%, H 26%, O 23%", "motion": "stretches C–O antisymmetrically"}, {"frequency_cm-1": 1082, "symmetry": "Ag", "relative_intensity": null, "raman_active": true, "kinetic_energy": "C 52%, O 38%", "motion": "stretches C–O antisymmetrically"}, {"frequency_cm-1": 1091, "symmetry": "Au", "relative_intensity": 6, "raman_active": false, "kinetic_energy": "C 51%, H 26%, O 22%", "motion": "stretches C–O antisymmetrically"}, {"frequency_cm-1": 1109, "symmetry": "Au", "relative_intensity": 2, "raman_active": false, "kinetic_energy": "C 55%, H 37%", "motion": "bends C₄H₈O₂ groups"}, {"frequency_cm-1": 1111, "symmetry": "Au", "relative_intensity": 3, "raman_active": false, "kinetic_energy": "C 53%, H 36%", "motion": "bends C₄H₈O₂ groups"}, {"frequency_cm-1": 1140, "symmetry": "Ag", "relative_intensity": null, "raman_active": true, "kinetic_energy": "C 52%, H 41%", "motion": "bends C₄H₈O₂ groups"}, {"frequency_cm-1": 1143, "symmetry": "Ag", "relative_intensity": null, "raman_active": true, "kinetic_energy": "C 50%, H 42%", "motion": "bends C₄H₈O₂ groups"}, {"frequency_cm-1": 1238, "symmetry": "Ag", "relative_intensity": null, "raman_active": true, "kinetic_energy": "H 94%", "motion": "bends C₄H₈O₂ groups"}, {"frequency_cm-1": 1246, "symmetry": "Ag", "relative_intensity": null, "raman_active": true, "kinetic_energy": "H 94%", "motion": "bends C₄H₈O₂ groups"}, {"frequency_cm-1": 1275, "symmetry": "Au", "relative_intensity": 0, "raman_active": false, "kinetic_energy": "H 86%", "motion": "bends C₄H₈O₂ groups"}, {"frequency_cm-1": 1283, "symmetry": "Au", "relative_intensity": 1, "raman_active": false, "kinetic_energy": "H 86%", "motion": "bends C₄H₈O₂ groups"}, {"frequency_cm-1": 1315, "symmetry": "Au", "relative_intensity": 1, "raman_active": false, "kinetic_energy": "H 80%", "motion": "bends C₄H₈O₂ groups"}, {"frequency_cm-1": 1328, "symmetry": "Au", "relative_intensity": 0, "raman_active": false, "kinetic_energy": "H 79%", "motion": "bends C₄H₈O₂ groups"}, {"frequency_cm-1": 1331, "symmetry": "Ag", "relative_intensity": null, "raman_active": true, "kinetic_energy": "H 84%", "motion": "bends C₄H₈O₂ groups"}, {"frequency_cm-1": 1333, "symmetry": "Ag", "relative_intensity": null, "raman_active": true, "kinetic_energy": "H 85%", "motion": "bends C₄H₈O₂ groups"}, {"frequency_cm-1": 1357, "symmetry": "Ag", "relative_intensity": null, "raman_active": true, "kinetic_energy": "H 84%", "motion": "bends C₄H₈O₂ groups"}, {"frequency_cm-1": 1360, "symmetry": "Ag", "relative_intensity": null, "raman_active": true, "kinetic_energy": "H 83%", "motion": "bends C₄H₈O₂ groups"}, {"frequency_cm-1": 1383, "symmetry": "Au", "relative_intensity": 0, "raman_active": false, "kinetic_energy": "H 75%, C 24%", "motion": "bends C₄H₈O₂ groups"}, {"frequency_cm-1": 1386, "symmetry": "Au", "relative_intensity": 0, "raman_active": false, "kinetic_energy": "H 77%, C 21%", "motion": "bends C₄H₈O₂ groups"}, {"frequency_cm-1": 1400, "symmetry": "Au", "relative_intensity": 0, "raman_active": false, "kinetic_energy": "H 78%, C 21%", "motion": "bends C₄H₈O₂ groups"}, {"frequency_cm-1": 1402, "symmetry": "Au", "relative_intensity": 0, "raman_active": false, "kinetic_energy": "H 77%, C 22%", "motion": "bends C₄H₈O₂ groups"}, {"frequency_cm-1": 1412, "symmetry": "Ag", "relative_intensity": null, "raman_active": true, "kinetic_energy": "H 69%, C 30%", "motion": "bends C₄H₈O₂ groups"}, {"frequency_cm-1": 1415, "symmetry": "Ag", "relative_intensity": null, "raman_active": true, "kinetic_energy": "H 72%, C 27%", "motion": "bends C₄H₈O₂ groups"}, {"frequency_cm-1": 1461, "symmetry": "Au", "relative_intensity": 1, "raman_active": false, "kinetic_energy": "H 92%", "motion": "bends C₄H₈O₂ groups"}, {"frequency_cm-1": 1461, "symmetry": "Ag", "relative_intensity": null, "raman_active": true, "kinetic_energy": "H 92%", "motion": "bends C₄H₈O₂ groups"}, {"frequency_cm-1": 1470, "symmetry": "Au", "relative_intensity": 1, "raman_active": false, "kinetic_energy": "H 92%", "motion": "bends C₄H₈O₂ groups"}, {"frequency_cm-1": 1471, "symmetry": "Ag", "relative_intensity": null, "raman_active": true, "kinetic_energy": "H 93%", "motion": "bends C₄H₈O₂ groups"}, {"frequency_cm-1": 1477, "symmetry": "Au", "relative_intensity": 2, "raman_active": false, "kinetic_energy": "H 92%", "motion": "bends C₄H₈O₂ groups"}, {"frequency_cm-1": 1479, "symmetry": "Au", "relative_intensity": 0, "raman_active": false, "kinetic_energy": "H 92%", "motion": "bends C₄H₈O₂ groups"}, {"frequency_cm-1": 1482, "symmetry": "Ag", "relative_intensity": null, "raman_active": true, "kinetic_energy": "H 91%", "motion": "bends C₄H₈O₂ groups"}, {"frequency_cm-1": 1488, "symmetry": "Ag", "relative_intensity": null, "raman_active": true, "kinetic_energy": "H 91%", "motion": "bends C₄H₈O₂ groups"}, {"frequency_cm-1": 1639, "symmetry": "Au", "relative_intensity": 12, "raman_active": false, "kinetic_energy": "H 93%", "motion": "bends H₂O groups"}, {"frequency_cm-1": 1651, "symmetry": "Ag", "relative_intensity": null, "raman_active": true, "kinetic_energy": "H 93%", "motion": "bends H₂O groups"}, {"frequency_cm-1": 2981, "symmetry": "Au", "relative_intensity": 2, "raman_active": false, "kinetic_energy": "H 94%", "motion": "stretches C–H"}, {"frequency_cm-1": 2986, "symmetry": "Ag", "relative_intensity": null, "raman_active": true, "kinetic_energy": "H 94%", "motion": "stretches C–H"}, {"frequency_cm-1": 2995, "symmetry": "Ag", "relative_intensity": null, "raman_active": true, "kinetic_energy": "H 94%", "motion": "stretches C–H symmetrically"}, {"frequency_cm-1": 2998, "symmetry": "Au", "relative_intensity": 4, "raman_active": false, "kinetic_energy": "H 94%", "motion": "stretches C–H symmetrically"}, {"frequency_cm-1": 3009, "symmetry": "Au", "relative_intensity": 2, "raman_active": false, "kinetic_energy": "H 94%", "motion": "stretches C–H"}, {"frequency_cm-1": 3010, "symmetry": "Ag", "relative_intensity": null, "raman_active": true, "kinetic_energy": "H 94%", "motion": "stretches C–H"}, {"frequency_cm-1": 3027, "symmetry": "Ag", "relative_intensity": null, "raman_active": true, "kinetic_energy": "H 94%", "motion": "stretches C–H"}, {"frequency_cm-1": 3028, "symmetry": "Au", "relative_intensity": 1, "raman_active": false, "kinetic_energy": "H 94%", "motion": "stretches C–H symmetrically"}, {"frequency_cm-1": 3075, "symmetry": "Ag", "relative_intensity": null, "raman_active": true, "kinetic_energy": "H 91%", "motion": "stretches C–H antisymmetrically"}, {"frequency_cm-1": 3075, "symmetry": "Au", "relative_intensity": 0, "raman_active": false, "kinetic_energy": "H 91%", "motion": "stretches C–H antisymmetrically"}, {"frequency_cm-1": 3079, "symmetry": "Au", "relative_intensity": 0, "raman_active": false, "kinetic_energy": "H 91%", "motion": "stretches C–H antisymmetrically"}, {"frequency_cm-1": 3080, "symmetry": "Ag", "relative_intensity": null, "raman_active": true, "kinetic_energy": "H 91%", "motion": "stretches C–H antisymmetrically"}, {"frequency_cm-1": 3106, "symmetry": "Au", "relative_intensity": 0, "raman_active": false, "kinetic_energy": "H 91%", "motion": "stretches C–H antisymmetrically"}, {"frequency_cm-1": 3106, "symmetry": "Ag", "relative_intensity": null, "raman_active": true, "kinetic_energy": "H 91%", "motion": "stretches C–H antisymmetrically"}, {"frequency_cm-1": 3120, "symmetry": "Ag", "relative_intensity": null, "raman_active": true, "kinetic_energy": "H 91%", "motion": "stretches C–H antisymmetrically"}, {"frequency_cm-1": 3120, "symmetry": "Au", "relative_intensity": 0, "raman_active": false, "kinetic_energy": "H 91%", "motion": "stretches C–H antisymmetrically"}, {"frequency_cm-1": 3325, "symmetry": "Au", "relative_intensity": 95, "raman_active": false, "kinetic_energy": "H 94%", "motion": "stretches O–H"}, {"frequency_cm-1": 3342, "symmetry": "Ag", "relative_intensity": null, "raman_active": true, "kinetic_energy": "H 95%", "motion": "stretches O–H"}, {"frequency_cm-1": 3411, "symmetry": "Ag", "relative_intensity": null, "raman_active": true, "kinetic_energy": "H 93%", "motion": "stretches O–H"}, {"frequency_cm-1": 3415, "symmetry": "Au", "relative_intensity": 100, "raman_active": false, "kinetic_energy": "H 94%", "motion": "stretches O–H"}]}, "ground_state": {"method": "r²SCAN+rVV10", "program": "dft", "energy_above_hull_meV_per_atom": 161, "magnetic_order": "ferromagnetic", "kind_of_order_is_decided_in_this_method": false}, "notes_on_the_results": {"notes": ["The second strongest line, at 3325 cm⁻¹, is 95% as strong as the strongest, so a small error could make them change places.", "The Born charges, as means over directions and each element's atoms, are 2.09 for Co, 0.14 for H, 0.49 for C, −1.13 for O and −1.05 for Br. A line's dipole needn't follow from the mean Born charges, since their principal values run from −0.15 to 1.31 for H, from 0.09 to 0.98 for C, from −1.59 to −0.62 for O and from −1.35 to −0.79 for Br.", "The remaining notes are on the crystal's structure and ground state.", "The magnetic order is undecided, since the lowest states are too close to rank with confidence."]}, "run_times": {"this_property": ["r²SCAN+rVV10 finite-difference Γ-point phonons with their ground state (37 atoms, 60 k-points, spin-polarised): 56 min on 16 vCPUs (Intel Xeon).", "r²SCAN+rVV10 single point with Berry-phase polarisation, 112 runs (37 atoms, 75 k-points, spin-polarised): 18 to 95 s each on 16 vCPUs, summing to 85 min.", "HSE06 single point (37 atoms, 18 k-points, spin-polarised): 57 s on 16 vCPUs (Intel Xeon).", "HSE06 DFPT permittivity and Born charges with their ground state (37 atoms, 18 k-points, further k-points of its own for the field's response, spin-polarised): 6.9 min on 32 vCPUs (Intel Xeon).", "Together these used 42 vCPU-hours."]}}